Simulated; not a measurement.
{"formula": "La2Cu3Zn2", "space_group": "C2/m", "property": "orbital make-up of the electronic states", "method": {"name": "r²SCAN, with Löwdin's projections of the states", "program": "our DFT code", "known_error": "In our tests on 61 crystals, our DFT code and VASP agreed within 0.05 eV on a centre and 1 point on a share nine times in ten, but another choice of orbitals often changes a share by 10 to 60% of itself, and typically moves a centre by 0.1 eV, or by 0.3 for an early metal's d and 0.7 for a metal's p."}, "notes": ["Our DFT code projects the states on free atoms' orbitals, made orthogonal by Löwdin's method, and our own script averages over energy, so counts and shares are approximate.", "A shell's centre is the mean energy of the middle 80% of its filled states, over all its element's atoms, and its marks are the means around their 10% and 90% points. Its count includes its share of the bonds, so a formally empty shell has one too.", "In our tests against measurement (in arXiv:1505.05245 and arXiv:2007.11150), r²SCAN put the d states of Zn and Cd 1.6 to 3.2 eV too high.", "Energies are from the Fermi level, and states are counted down to −12 eV, or −17 for La 5d and Zn 3d. A shell may have gaps between its marks, so its centre is a mean and needn't be a level. Weight in a distant band can pull a mark far out, and the centre too.", "Densities of states are of both spins, and are converged to about 5%, except beside narrow peaks and in dips. Those at the Fermi level are averaged over about 0.1 eV, so beside a steep edge they take in its tail.", "The rest of the states lies in shells that aren't named, such as most elements' outer s, or in no orbital, as between the atoms. Most metals' empty p shells aren't projected on, so their neighbours' counts and shares take in part of that weight.", "The d shell of La is wide enough to take in part of the neighbours' states, so its weight in the filled states and at the Fermi level can be too high.", "The f shell of La is empty in the free atom, so its count is mixed in from other states, and its weight in the filled states and at the Fermi level depends much on the projection."], "values": {"filled_shells": {"La 5d": {"electrons_per_atom": 2.5, "centre_eV": -2.03, "lower_mark_eV": -5.1, "upper_mark_eV": -0.3}, "La 4f": {"electrons_per_atom": 0.2, "centre_eV": -1.64, "lower_mark_eV": -4.3, "upper_mark_eV": -0.2}, "Cu 3d": {"electrons_per_atom": 9.7, "centre_eV": -3.26, "lower_mark_eV": -4.1, "upper_mark_eV": -2.5}, "Zn 3d": {"electrons_per_atom": 9.9, "centre_eV": -7.5, "lower_mark_eV": -7.8, "upper_mark_eV": -7.2}}, "states_at_the_fermi_level_per_eV_per_atom": 0.7, "mean_states_per_eV_per_atom_in_ranges_from_the_fermi_level": {"−1.5 to 0 eV": 0.5, "−0.3 to 0 eV": 0.54, "0 to 0.3 eV": 0.83, "0 to 1.5 eV": 0.8}, "shares_at_the_fermi_level_percent": {"La 5d": 54, "Cu 3d": 7, "La 4f": 6, "the rest": 33}, "states_at_the_fermi_level_per_eV_per_atom_of_its_element": {"La 5d": 1.31, "La 4f": 0.15, "Cu 3d": 0.11, "Zn 3d": 0.011}}, "structure": {"cell": {"a": 10.579, "b": 4.279, "c": 6.849, "beta": 110.59}, "sites": [["La", "4i", 0.3249, 0, 0.2816], ["Cu", "2a", 0, 0, 0], ["Cu", "4i", 0.0534, 0, 0.3702], ["Zn", "4i", 0.4072, 0, 0.8173]], "relaxed_in": "r²SCAN", "starting_structure": "a calculated one from the Alexandria database"}, "ground_state": {"method": "r²SCAN", "program": "our DFT code", "energy_above_hull_meV_per_atom": 55, "magnetic_order": "none"}, "notes_on_the_results": {"notes": ["Within 1.5 eV of the Fermi level the density of states, per eV and atom and averaged over about 0.1 eV, is highest (1.02) at +0.60 eV. Within 1.5 eV of the Fermi level it is lowest (0.31) at the lower end of that range.", "The remaining notes are on the crystal's structure and ground state.", "Another structure of this formula, one from Alexandria in space group Cmcm, lies 22 meV per atom below the crystal."]}, "run_times": {"this_property": ["Our DFT code, r²SCAN single point with density of states (7 atoms, 486 k-points, 2,890-point k-mesh for the density of states): 33 s on 16 vCPUs (AMD EPYC)."]}}